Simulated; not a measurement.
{"formula": "SrCaSe2", "space_group": "R-3m", "property": "band gap under pressure", "method": {"name": "r²SCAN+rVV10, from cells of slightly less and more volume with the shape and atoms relaxed, at 0 K", "program": "dft", "known_error": "In our tests of r²SCAN on nine mostly stiff crystals without moments, the gap's dE/d ln V was on average 1.0 eV from the measured one and its dE/dP 7 meV per GPa, though a soft crystal's error per GPa can be many times that."}, "notes": ["The remaining notes are on the crystal's structure and ground state.", "The gap in r²SCAN+rVV10 is typically 20 to 30% too narrow, by our tests."], "values": {"gap_slope_with_pressure_meV_per_GPa": -45.2, "gap_slope_with_log_volume_eV": 2.26, "least_direct_gap_slope_with_log_volume_eV": 1.64, "hydrostatic_bulk_modulus_GPa": 50.0}, "structure": {"cell": {"a": 4.295, "c": 21.062}, "sites": [["Sr", "3a", 0, 0, 0], ["Ca", "3b", 0, 0, 0.5], ["Se", "6c", 0, 0, 0.2456]], "relaxed_in": "r²SCAN+rVV10", "starting_structure": "a calculated one from the Alexandria database"}, "ground_state": {"method": "r²SCAN+rVV10", "program": "dft", "energy_above_hull_meV_per_atom": 10, "band_gap_eV": 2.5, "magnetic_order": "none"}, "notes_on_the_results": {"notes": ["With 2% less and more volume (steps of 0.02 in ln V), and the shape and atoms relaxed, the pressure changes by +1.04 and −0.96 GPa, which is a bulk modulus of 50.0 GPa. Each 1% of volume changes a by 0.34% and c by 0.32%.", "The r²SCAN+rVV10 gap changes by −47 meV when squeezed and by +44 meV when stretched, so dE/d ln V is 2.26 eV and dE/dP is −45.2 meV per GPa.", "The least direct gap changes by −34 meV when squeezed and by +31 meV when stretched, so its dE/d ln V is 1.64 eV and its dE/dP is −32.7 meV per GPa."]}, "run_times": {"this_property": ["r²SCAN+rVV10 relaxation in a fixed cell, 5 runs (4 atoms, 392 k-points): from 9 s (1 step) to 13 s (2 steps) on 4 vCPUs (AMD EPYC), summing to 56 s.", "r²SCAN+rVV10 single point with band energies, 3 runs (4 atoms, 108 k-points, bands at 39 k-points): 6 to 7 s each on 4 vCPUs (AMD EPYC), summing to 20 s.", "Together these used 5.1 vCPU-minutes."]}}